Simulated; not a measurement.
{"property": "core-level binding energies and their shifts (XPS)", "surface": "bare InP(110)", "species": "HCl (hydrogen chloride), after a reaction on the surface. It is split into Cl (bonded to the surface's In) and H (bonded to the surface's P). Within the adsorbate 1 Cl–H bond opened.", "structure_from": "r²SCAN+rVV10 in our DFT code relaxed it, after a search with a learned potential. That search was for the whole adsorbate and met this product on the way, so other products may lie lower, and the barrier to it wasn't calculated. In that functional it lies at -1.39 eV from the clean slab and the free adsorbate.", "series": ["Core levels of the products of the adsorption of the hydrides of Si, P, S and Cl on bare InP(110), changing the element", "Core levels of the products of the adsorption of the hydrogen halides on bare InP(110), changing the halogen", "Core levels of the products of the adsorption of chlorinating gases on bare InP(110), changing the gas", "Core levels of the products of the adsorption of HCl on the bare (110) faces of zinc-blende semiconductors, changing the compound"], "slab": "The slab was cut from the bulk crystal, with 5 atomic layers and a bare, relaxed back. The lowest 2 are held. Here its cell has 30 In, 30 P, Cl and H in all, on 1.47 nm², which makes 0.68 of the added species per nm².", "definition": "A binding energy is the energy that takes one electron out of that atom's core shell, with the other electrons relaxed and the nuclei held, as in the main line of an X-ray photoelectron spectrum (XPS). It counts from the clean face's vacuum level, with the substrate's own lines held where they are on the clean face, as spectra are aligned in practice. A measured spectrum counts from the sample's Fermi level, and so lies several eV lower, so it's the distances between the lines here, the substrate's included, that compare with one. A shift is this line less the other, so that a positive one is a higher binding energy. Its initial-state part is the change in the depth of the shell's Kohn–Sham level without a hole, and its final-state part is the rest, which is negative where the hole is better screened. Satellites, multiplets and vibrations are left out.", "method": "Plane-wave PAW DFT in VASP 6.6.1, in r²SCAN, HSE06 and PBEsol, all on that one structure, with a cutoff of 450 eV, real-space projectors, Gaussian smearing of 0.05 eV, a shifted 2×2 mesh, and the Coulomb kernel cut off across the vacuum. The PAW files are In_d, P_GW, Cl_GW and H. Each energy is the difference of two self-consistent total energies, with and without the hole (ΔSCF). The hole is spherical and has no spin, and the rest of the core is frozen. The runs have no spin. The electron leaves the slab. Our own classical correction turns the thin slab, with a hole in every cell, into a thick solid with one hole. It treats the hole as a charge in a layered dielectric (after Komsa and Pasquarello, Phys. Rev. Lett. 110, 095505, 2013), whose permittivity is the slab's own answer to a field in r²SCAN. With a hole the bands' fillings are held, with few or no empty bands, so VASP's warnings of too few bands and of their order are expected. The energy is minimised until a step gains under 3 meV, or for at most 16 steps (twice, if those still gain over 30), in PBEsol from the ground state's orbitals, and then in each other functional from the last one's. That aims at the state which grows out of the ground state, though where the hole pulls an empty level down, electrons can drift into it. HSE06 took one point of that mesh, plus r²SCAN's change from there to the whole mesh. Charges are Bader's, from critic2, and count the hole's own. They're only a rough guide to a shift, since a hole makes its atom's basin swell, and the border between two atoms of one element moves easily. So a species' gain of Bader electrons overstates what the hole draws from the slab, most of all where its atom is bonded to the surface. A bond here is a distance within about 0.4 Å of the sum of two covalent radii.", "scale": "The calculation gives only differences, so each functional is made to match one measured line of each element, which no shift depends on: Cl 2p3/2 at 207.39 eV in HCl gas (as given by Beach, 1985); In 3d5/2 at 443.9 eV from the Fermi level in indium (as given by the X-Ray Data Booklet), with HSE06 made to match r²SCAN on InMe3 gas instead; P 2p3/2 at 137.04 eV in PH3 gas (our estimate from the 136.87 eV of Perry et al., 1974, on a later calibration). ", "known_errors": "Our lab check was on bare and ended faces of Si, Ge, diamond and SiC, small organic molecules on Si and Ge, and bare III–V faces. r²SCAN missed 31 measured shifts between two lines of one element in one sample by 0.12 eV on average, or 25% of their mean size (HSE06 by 0.12 eV and PBEsol by 0.14 eV), and by 0.6 at most, and had the right sign in 24 of the 25 of 0.2 eV or more. It missed 6 distances between lines of unlike elements by 0.17 eV on average, or 0.06% (HSE06 by 0.16 eV and PBEsol by 0.24 eV), and by 0.3 at most. In a change of those from one species or surface to another it missed by 0.23 eV, or 25% of the changes' mean size. That met our own marks. It had no case like this one, with such a species on this sort of substrate, so these values' errors may be larger. The scale of In is set in a metallic crystal, and carries over to other materials less well. On such scales r²SCAN's binding energies of gases were off from measurements by -0.1 to +0.1 eV for Sn, -1.2 to -0.3 eV for Ti, -1.1 to -0.3 eV for Cr, +0.3 to +0.4 eV for Fe and +0.2 to +0.9 eV for Co (at most 0.3%), and no other element was tested. A distance between such a line and another element's has that error too, and shifts between like compounds should be surer. On the molecules by which we chose the PAW files, r²SCAN's shifts differed on average from those of all-electron PySCF, whose whole core relaxes, by 0.09 eV for Cl (3%; 7 molecules; 0.03 eV in the final-state part alone), 0.04 eV for In (2%; 3 molecules; 0.08 eV in the final-state part alone) and 0.25 eV for P (7%; 6 molecules; 0.10 eV in the final-state part alone). In tests on a few insulators and semiconductors, a line moved by 0.03 eV on average and 0.16 at most with the holes twice as far apart, at the same coverage (21 holes, in PBEsol); by 0.03 eV on average and 0.10 at most with a thicker slab (9 holes, in PBEsol); by 0.01 eV on average and 0.08 at most with a finer k-mesh (15 holes, in PBEsol); by 0.03 eV on average and 0.13 at most with a cutoff of 600 eV and exact projectors (9 holes, in r²SCAN). Between our thin slabs of one compound, the distance of the substrate's own lines from each other varies by up to about 0.4 eV (0.7 in SrTiO₃). No shift of a surface species from a free molecule was checked against measurements, and such a one also has the error of the face's vacuum level. The lines are for this coverage, and include the field of the species in the other cells. In three PBEsol tests outside metals, a quarter of the coverage moved a line by 0.14 to 0.37 eV, or 14 to 27% of the species' change to the vacuum level. A line also depends on its structure: bonds 0.02 Å shorter moved one molecule's Hf 4f by 0.22 eV.", "substrate": {"about": "Its own lines are of a hole on one atom near the clean slab's middle, which is only 4 Å under its outermost atoms, moved by their initial-state shifts to the mean of that element's atoms there.", "binding_energy_eV": {"In 3d5/2": {"r²SCAN": 449.21, "HSE06": 449.18, "PBEsol": 449.12}, "P 2p3/2": {"r²SCAN": 133.32, "HSE06": 133.34, "PBEsol": 133.51}}, "electronic_permittivity_in_the_slab's_middle_in_r²SCAN": 10.1, "change_of_the_vacuum_level_from_the_clean_face's_in_r²SCAN_eV": 0.29}, "lines": [{"line": "Cl 2p3/2", "atom": "Cl1", "which_is": "Cl, bonded to In of the surface", "atoms_like_it_with_itself": 1, "bond_lengths_ang": {"surface In": [2.42]}, "height_over_the_clean_face's_outermost_heavy_atom_ang": 1.4, "binding_energy_eV": {"r²SCAN": 202.39, "HSE06": 202.32, "PBEsol": 202.44}, "shifts": [{"from": "free HCl's Cl bonded to H", "eV": {"r²SCAN": -5.0, "HSE06": -5.07, "PBEsol": -4.95}, "initial-state_part_in_r²SCAN_eV": -1.76, "final-state_part_in_r²SCAN_eV": -3.24}], "in_r²SCAN": {"bader_charge_without_and_with_the_hole_e": [-0.67, 0.04], "species'_gain_of_bader_electrons_with_the_hole": 0.29, "correction_for_the_hole's_images_already_included_eV": 2.19}}, {"line": "In 3d5/2", "atom": "In2", "which_is": "surface In bonded to 3 P, and to Cl of the species", "atoms_like_it_with_itself": 1, "bond_lengths_ang": {"P": [2.56, 2.56, 2.58], "species Cl": [2.42]}, "height_over_the_clean_face's_outermost_heavy_atom_ang": -0.3, "binding_energy_eV": {"r²SCAN": 448.89, "HSE06": 448.85, "PBEsol": 448.82}, "shifts": [{"from": "the substrate's own line", "eV": {"r²SCAN": -0.33, "HSE06": -0.33, "PBEsol": -0.3}, "initial-state_part_in_r²SCAN_eV": -0.61, "final-state_part_in_r²SCAN_eV": 0.28}], "in_r²SCAN": {"bader_charge_without_and_with_the_hole_e": [1.07, 1.24], "correction_for_the_hole's_images_already_included_eV": 1.99}}, {"line": "P 2p3/2", "atom": "P3", "which_is": "surface P bonded to H and 3 In", "atoms_like_it_with_itself": 1, "bond_lengths_ang": {"H": [1.41], "In": [2.56, 2.56, 2.61]}, "height_over_the_clean_face's_outermost_heavy_atom_ang": -0.4, "binding_energy_eV": {"r²SCAN": 134.22, "HSE06": 134.23, "PBEsol": 134.28}, "shifts": [{"from": "the substrate's own line", "eV": {"r²SCAN": 0.9, "HSE06": 0.89, "PBEsol": 0.77}, "initial-state_part_in_r²SCAN_eV": 0.5, "final-state_part_in_r²SCAN_eV": 0.4}], "in_r²SCAN": {"bader_charge_without_and_with_the_hole_e": [-0.19, -0.58], "correction_for_the_hole's_images_already_included_eV": 1.94}}], "agreement_of_the_functionals": {"shifts_whose_sign_they_agree_on": 3, "shifts_whose_sign_they_disagree_on": 0, "their_mean_span": "0.09 eV, or 5% of the shifts' mean size"}, "clean_face's_top_atoms'_binding_energies_in_r²SCAN_eV": ["P bonded to 3 In, 0.0 Å deep: 133.15", "In bonded to 3 P, 0.7 Å deep: 449.51"], "structure": {"about": "In Å, with z along the outward normal. The atoms with lines are numbered, and the rest of the species and the slab's nearest atoms follow.", "cell_ang": [[12.486, 0.0, 0.0], [0.0, 11.772, 0.0], [0.0, 0.0, 21.0]], "atoms": ["Cl1 0.00 0.00 0.00", "In2 -0.21 1.73 -1.68", "P3 1.83 -2.98 -1.79", "H 1.81 -2.09 -0.69", "In -0.49 -4.03 -2.07", "In 4.13 -4.05 -2.11", "P 1.83 3.25 -1.39", "P -2.29 3.20 -1.39", "P -0.27 0.15 -3.72", "In 1.79 -1.30 -3.79"]}, "run_times": ["the ground state of a slab in VASP, in PBEsol and then r²SCAN, with its answer to a field (62 atoms): 636 s on 16 vCPUs (Intel Xeon).", "the ground state of a slab in VASP, in PBEsol and then r²SCAN and then HSE06 (62 atoms): 1,146 s on 16 vCPUs (AMD EPYC).", "a core hole of a slab in VASP, in PBEsol and then r²SCAN, 3 runs (62 atoms): 355 to 435 s each on 16 vCPUs (AMD EPYC, Intel Xeon).", "a core hole of a slab in VASP, in PBEsol and then r²SCAN and then HSE06, 3 runs (62 atoms): 1,124 to 1,232 s each on 16 vCPUs (AMD EPYC)."]}